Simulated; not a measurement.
{"formula": "SiC", "space_group": "P6_3mc", "property": "point defect", "of": {"defect": "C vacancy", "site": ["C", "2a", 0, 0, 0.1874]}, "method": {"name": "r²SCAN supercell at one k-point, searched from several starting structures in PBEsol, corrected for its size, and set against HSE06's band edges, with the energies of the states that are stable or nearly so from a larger supercell of 184 atoms", "program": "VASP 6.6.1, with our DFT code for the band edges and the permittivity, and pydefect 0.10.1 for the correction", "known_error": "Seven anion vacancies' levels were 0.6 eV from measured ones on average; formation energies were 0.5 eV off for Schottky and Frenkel pairs, nearly all in halides, and a like calculation of neutral oxygen vacancies was 0.8 eV off; those tests had no larger supercell."}, "notes": ["The remaining notes are on the crystal's structure and ground state.", "A crystal with this formula and space group has been made, but this one began from another, predicted structure, and needn't have the same arrangement of atoms.", "The gap in r²SCAN is typically 20 to 30% too narrow, by our tests."], "caution": "The crystal's structure or ground state is in some doubt; see the notes after the results.", "structure": {"cell": {"a": 3.078, "c": 10.076}, "sites": [["Si", "2a", 0, 0, 0], ["Si", "2b", "1/3", "2/3", 0.2501], ["C", "2a", 0, 0, 0.1874], ["C", "2b", "1/3", "2/3", 0.4381]], "relaxed_in": "r²SCAN", "starting_structure": "a calculated one from the Alexandria database"}, "values": {"host_band_gap_eV": 3.14, "stable_charges": [2, 1, 0, -1, -2], "transition_levels": [{"charges": "+2/+1", "above_valence_band_eV": 1.68, "below_conduction_band_eV": 1.46}, {"charges": "+1/0", "above_valence_band_eV": 1.93, "below_conduction_band_eV": 1.21}, {"charges": "0/-1", "above_valence_band_eV": 2.79, "below_conduction_band_eV": 0.35}, {"charges": "-1/-2", "above_valence_band_eV": 2.81, "below_conduction_band_eV": 0.33}], "formation_energy_with_fermi_level_at_valence_band_top_eV": {"+2": 0.74, "+1": 2.42, "0": 4.35, "-1": 7.14, "-2": 9.95}, "formation_energy_with_fermi_level_in_mid_gap_eV": 3.88, "growth_for_these_energies": {"favours_the_defect": "most", "chemical_potentials_from_elements_at_0_K_eV": {"C": -0.6}, "in_equilibrium_with": ["elemental Si"]}, "opposite_growth": {"chemical_potentials_from_elements_at_0_K_eV": {"C": 0.0}, "in_equilibrium_with": ["elemental C"], "adds_to_formation_energy_eV": 0.6}, "unpaired_electrons": {"+2": 0, "+1": 1, "0": 0, "-1": 1, "-2": 0}, "capture_of_a_carrier": {"charge_before": 1, "captures": "hole", "zero_phonon_line_eV": 1.68, "relaxation_energy_eV": 0.65, "mean_phonon_energy_meV": 58, "huang_rhys_factor": 11.3, "classical_barrier_to_nonradiative_capture_eV": 0.41, "emission_peak_if_radiative_eV": 1.03, "emission_width_at_300_K_eV": 0.51}}, "ground_state": {"method": "r²SCAN", "program": "our DFT code", "energy_above_hull_meV_per_atom": 0, "magnetic_order": "none"}, "notes_on_the_results": {"notes": ["Charges from +4 to −2 were calculated, in a supercell of 96 atoms whose images lie 10.1 Å apart. There, at one mean-value k-point, away from Γ, VASP relaxed 36 defect structures with PBEsol, and then, with r²SCAN, the best at each charge that the defect held. A relaxation stops, often at its first step in the second functional, once it is predicted to gain under 4 meV more in the first or 8 meV in the second, and that gain is counted. One that runs out of steps may have up to 50 meV left. The size correction (after Kumagai and Oba) uses a static permittivity of 9.8 to 10.4 by axis. Each of two sites of C had its own search through the charges. The numbers here are for the site C1, on which the defect costs least in r²SCAN, to within 0.1 eV, in mid-gap.", "Aligned by the mean electrostatic potential, HSE06's valence-band top lies 0.49 eV below r²SCAN's, and its conduction-band bottom 0.04 eV above r²SCAN's, whose gap is 2.61 eV with the supercell's settings. Unless it is said below, a deep level stays put while those edges move, so its depth changes by that edge's shift.", "With r²SCAN, VASP also relaxed the states that are stable or nearly so in a larger supercell, of 184 atoms whose images lie 13.0 Å apart, and corrected them likewise. That changed their energies by −0.03 eV at +2, +0.03 eV at +1, +0.08 eV at 0, +0.06 eV at −1 and −0.03 eV at −2. The results include those changes, while the structures, the relaxation that follows a capture and any other state's energy are the first cell's. Counting from the valence-band top, the first cell alone gave (+2/+1) at 1.62 eV; (+1/0) at 1.88 eV; (0/−1) at 2.82 eV; (−1/−2) at 2.90 eV.", "At a charge of +2, its 4 nearest Si (at first 1.89 Å away) move about 0.15 Å outwards. At a charge of +1, with one unpaired electron and 54% of the atoms' spin on four Si, its 4 nearest Si (at first 1.89 Å away) move about 0.05 Å outwards. At a charge of 0, its 4 nearest Si (at first 1.89 Å away) move about 0.05 Å inwards. At a charge of −1, with one unpaired electron and 47% of the atoms' spin on two Si, its 4 nearest Si (at first 1.89 Å away) move about 0.1 Å inwards. At a charge of −2, its 4 nearest Si (at first 1.89 Å away) move by up to 0.6 Å inwards.", "At a charge of +1 the defect can capture a hole from the valence-band top, which frees 1.68 eV. The atoms then move, by 1.8 amu^½ Å in mass-weighted distance, and give 0.65 eV to phonons, so the emission peaks at 1.03 eV. Of that relaxation, 0.11 eV is the correction for the cell's size, mostly for the ions' polarisation beyond it. The motion and its forces are only those within the cell. By the forces that set off that motion, the phonons' mean energy is 58 meV, and so the Huang–Rhys factor is 11. That makes the band 0.46 eV wide at half its height in the cold, and 0.51 eV at 300 K. The two states' parabolas cross 0.41 eV up, which is the classical barrier to capture without light. Any error in HSE06's gap passes into these energies. Stiff modes rule the phonons' mean energy, so the Huang–Rhys factor is a lower bound. In our tests in GaN, this method's emission peaks were 0.15 to 0.9 eV too low.", "The levels on the other site are only for information, and are from r²SCAN's energies in the first supercell, counted from HSE06's valence-band top. On C2 it costs 0.08 eV more in mid-gap, and has (+2/+1) at 1.64 eV; (+1/0) at 1.93 eV; (0/−1) at 2.73 eV; (−1/−2) at 2.91 eV.", "The charge −1 is stable by only 0.01 eV, which is within this method's error, so it may not be stable at all. An element's sites are numbered in the order in which the structure lists them. HSE06 often makes so wide a gap too narrow, by a few tenths of an eV or, in the widest, by over 2 eV, so levels may lie further from one edge or both than is given, and one just inside the true gap may be missed. The edges' error also passes into the formation energies of charged states, and of those with a shallow or localised carrier.", "The remaining notes are on the crystal's structure and ground state.", "Another structure of this formula is level with the crystal within the error of its estimate. The estimate rests on a stored DFT result in VASP's r²SCAN, shifted by a fit to the scale of our DFT code's r²SCAN. Only the shift depends on a structure that a learned potential relaxed."]}, "run_times": {"this_property": ["Our DFT code, r²SCAN single point (8 atoms, 192 k-points): 10 s on 4 vCPUs (Intel Xeon).", "Our DFT code, HSE06 single point with band energies (8 atoms, 192 k-points, bands at 2 k-points): 10 s on 16 vCPUs (Intel Xeon).", "Our DFT code, r²SCAN single point with band energies (8 atoms, 300 k-points, bands at 4 k-points): 7 s on 4 vCPUs (Intel Xeon).", "Our DFT code, r²SCAN DFPT Γ-point phonons, permittivity and Born charges with their ground state (8 atoms, 192 k-points, 192-point k-mesh for the density and further k-points of its own for the field's response): 13 s on 16 vCPUs (Intel Xeon).", "pydefect, finite-size charge corrections, 44 runs: 2 to 3 s each on 4 vCPUs (AMD EPYC), summing to 95 s.", "Its runs, timed or not, include those on the perfect crystal, and any on an element, but not those behind its hull of competing phases."]}}